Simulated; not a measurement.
{"formula": "CaNbF6", "space_group": "P-1", "property": "band gap", "method": {"name": "HSE06, without phonons or spin–orbit coupling", "program": "dft", "known_error": "In our one test on a magnet of a 4d or 5d metal HSE06's gap was about 2 eV wider than the measured one, and in 44 magnetic insulators of 3d metals it missed by 0.7 eV on average."}, "notes": ["The least direct gap is taken within one spin.", "HSE06's band edges were sought on its k-mesh, at points where the ground state's bands lie at or near their edges, and where its own levels pointed to a narrower gap. So a place that symmetry doesn't fix is usually taken from those bands, and is only rough.", "An atomic sphere holds only a third to three quarters of a 4d or 5d ion's spin.", "Coordinates of k are in the reciprocal axes of the conventional cell.", "The remaining notes are on the crystal's structure and ground state.", "The crystal's structure is within 0.1 Å of space group C2/m.", "r²SCAN can choose the wrong magnetic order, or give one to a crystal that really has none."], "caution": "The crystal's structure or ground state is in some doubt; see the notes after the results.", "values": {"band_gap_eV": 2.24, "gap_type": "indirect", "valence_top_at": "near k = (0.44, −0.22, 0.11)", "conduction_bottom_at": "Γ", "least_direct_gap_eV": 2.35, "least_direct_gap_at": "zone-boundary point k = (0.5, 0.5, 0)", "sizes_of_the_largest_moments_within_atomic_spheres_μB": {"Nb": 0.5}}, "structure": {"cell": {"a": 5.858, "b": 5.866, "c": 5.868, "alpha": 62.59, "beta": 62.58, "gamma": 62.62}, "sites": [["Ca", "1a", 0, 0, 0], ["Nb", "1h", 0.5, 0.5, 0.5], ["F", "2i", 0.2578, 0.7441, 0.2747], ["F", "2i", 0.2614, 0.2718, 0.7525], ["F", "2i", 0.2731, 0.7369, 0.7321]], "relaxed_in": "r²SCAN", "starting_structure": "a guess, made by putting other elements into another crystal's structure, and relaxing or resizing it with learned potentials"}, "ground_state": {"method": "r²SCAN", "program": "dft", "energy_above_hull_meV_per_atom": 28, "band_gap_eV": 0.69, "magnetic_order": "ferromagnetic", "kind_of_order_is_decided_in_this_method": false}, "notes_on_the_results": {"notes": ["Both edges belong to the majority spin.", "The remaining notes are on the crystal's structure and ground state.", "The crystal's relaxation began in space group R-3 with 8 atoms in the primitive cell, and didn't keep that symmetry.", "The magnetic order is undecided, since the lowest states are too close to rank with confidence.", "The gap depends on the order: in r²SCAN and on the same k-points, another state, with opposed spins and no net moment, has a gap that is 0.05 eV wider."]}, "run_times": {"this_property": ["HSE06 single point with band energies (8 atoms, 60 k-points, bands at 9 k-points, spin-polarised): 25 s on 16 vCPUs (AMD EPYC)."]}}